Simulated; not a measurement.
{"material": "amorphous Ga₀.₈Zr₀.₂O₀.₉₇N₀.₄₂ on 4H-SiC", "family": "amorphous insulators on GaN and silicon carbide", "design": {"channel": "4H-SiC", "host": "Ga", "guest": "Zr", "share": 0.2, "nitrogen": 0.3}, "what": "one periodic stack of amorphous Ga₀.₈Zr₀.₂O₀.₉₇N₀.₄₂ and 4H-SiC(0001), with two interfaces", "formula": "Ga40Zr10C120H24N24O56Si120", "method": "Quenched from the melt with the learned potential PET-MAD, and partly relaxed in r²SCAN with the channel's inner planes held. The barriers use this stack's line-up, HSE06 edges for the channel, and dielectric-dependent PBE0 edges for the vibrating glass. The channel is two mirrored halves, whose backs are capped with hydrogen and face each other across a gap.", "check_against_measurements": {"summary": "Barriers for holes were compared with 18 photoemission values from three groups, mostly of simple oxides on GaN. A change of insulator within one group's values was 0.63 eV off, against 1.03 eV for predicting no change, but among the metal oxides alone it was hardly better than predicting no change. Barriers for electrons failed the same check (1.6 eV off, no better than no change), and oxynitrides, the interface's own dipole and the other properties are unchecked.", "properties": {"barrier for holes": {"bar": "missed, with an error in a change of 0.63 eV, where 0.5 was allowed and predicting no change gives 1.03", "least_change_taken_as_resolved": "0.65 eV"}}, "failed": {"barrier for electrons": "an error in a change of 1.63 eV, against a bar of 0.50 and 1.60 for predicting no change"}}, "known_limit": "Against 12 measured cases on GaN and SiC, ten of this method's conduction edges were within about 0.8 eV, as often high as low. MgO's was about 3 eV too low, and that of an oxide of Al and Ti 1.5 eV too high. So a change in the barrier for electrons between insulators was no better than predicting none.", "caveats": ["By our own rule, a cell is partly crystallised if its cations' strongest Bragg peak is over half a perfect crystal's. Glassy ones have 0.15 to 0.4 of it, and some lie between.", "The hybrid's gaps of these glasses can miss those of real films by about 2 eV either way. Silica's is 9.9 eV against a measured 8.9 (Afanas'ev and Stesmans, 2000), and MgO's barriers on GaN are 2.3 eV for holes and 0.1 for electrons, against a measured 1.2 and 2.8 (Supardan and colleagues, 2019)."], "quench_ps": 14.1, "partly_crystallised": false, "strongest_bragg_peak_of_the_cations": 0.331, "barriers_ev": {"electrons": -0.668, "holes": 1.237}, "r2scan_gap_at_one_k_point_ev": 2.385, "largest_force_left_ev_angstrom": 0.324, "structure_from_learned_potential": {"lattice_angstrom": [[9.228, 5.328, 0.0], [-9.228, 5.328, 0.0], [0.0, 0.0, 45.882]], "sites_fractional": [["Si", 0.0015, 0.5039, 0.5981], ["Si", 0.1664, 0.8361, 0.5956], ["Si", 0.9995, 0.0003, 0.596], ["Si", 0.1633, 0.3326, 0.5982], ["Si", 0.333, 0.6684, 0.5985], ["Si", 0.3368, 0.1711, 0.5965], ["Si", 0.4972, 0.5012, 0.5968], ["Si", 0.6665, 0.8348, 0.5974], ["Si", 0.498, 0.0037, 0.5983], ["Si", 0.6688, 0.3393, 0.5977], ["Si", 0.836, 0.6716, 0.5972], ["Si", 0.8313, 0.1733, 0.5978], ["C", 0.1677, 0.6693, 0.5839], ["C", 0.3339, 0.0027, 0.5833], ["C", 0.167, 0.1678, 0.5834], ["C", 0.331, 0.5012, 0.5839], ["C", 0.5006, 0.837, 0.5848], ["C", 0.5026, 0.3378, 0.5834], ["C", 0.6667, 0.6687, 0.5841], ["C", 0.8315, 0.0032, 0.5841], ["C", 0.6638, 0.1703, 0.5842], ["C", 0.8345, 0.5044, 0.584], ["C", 0.9992, 0.8344, 0.5826], ["C", 0.9993, 0.3364, 0.5837], ["Si", 0.1668, 0.6664, 0.5426], ["Si", 0.3337, 0.0006, 0.5422], ["Si", 0.1667, 0.1671, 0.5424], ["Si", 0.3324, 0.5, 0.5428], ["Si", 0.5002, 0.8341, 0.5429], ["Si", 0.5006, 0.3341, 0.5423], ["Si", 0.6666, 0.667, 0.5425], ["Si", 0.8328, 0.0008, 0.5426], ["Si", 0.6659, 0.1673, 0.5427], ["Si", 0.8334, 0.5006, 0.5426], ["Si", 0.9997, 0.8332, 0.5419], ["Si", 0.0, 0.3339, 0.5428], ["C", 0.1667, 0.5, 0.5288], ["C", 0.3333, 0.8333, 0.5288], ["C", 0.1667, 1.0, 0.5288], ["C", 0.3333, 0.3333, 0.5288], ["C", 0.5, 0.6667, 0.5288], ["C", 0.5, 0.1667, 0.5288], ["C", 0.6667, 0.5, 0.5288], ["C", 0.8333, 0.8333, 0.5288], ["C", 0.6667, 1.0, 0.5288], ["C", 0.8333, 0.3333, 0.5288], ["C", 0.0, 0.6667, 0.5288], ["C", 0.0, 0.1667, 0.5288], ["Si", 0.1667, 0.5, 0.4875], ["Si", 0.3333, 0.8333, 0.4875], ["Si", 0.1667, 1.0, 0.4875], ["Si", 0.3333, 0.3333, 0.4875], ["Si", 0.5, 0.6667, 0.4875], ["Si", 0.5, 0.1667, 0.4875], ["Si", 0.6667, 0.5, 0.4875], ["Si", 0.8333, 0.8333, 0.4875], ["Si", 0.6667, 1.0, 0.4875], ["Si", 0.8333, 0.3333, 0.4875], ["Si", 0.0, 0.6667, 0.4875], ["Si", 0.0, 0.1667, 0.4875], ["C", 0.1667, 0.6667, 0.4738], ["C", 0.3333, 0.0, 0.4738], ["C", 0.1667, 0.1667, 0.4738], ["C", 0.3333, 0.5, 0.4738], ["C", 0.5, 0.8333, 0.4738], ["C", 0.5, 0.3333, 0.4738], ["C", 0.6667, 0.6667, 0.4738], ["C", 0.8333, 0.0, 0.4738], ["C", 0.6667, 0.1667, 0.4738], ["C", 0.8333, 0.5, 0.4738], ["C", 0.0, 0.8333, 0.4738], ["C", 0.0, 0.3333, 0.4738], ["Si", 0.1667, 0.6667, 0.4326], ["Si", 0.3333, 0.0, 0.4326], ["Si", 0.1667, 0.1667, 0.4326], ["Si", 0.3333, 0.5, 0.4326], ["Si", 0.5, 0.8333, 0.4326], ["Si", 0.5, 0.3333, 0.4326], ["Si", 0.6667, 0.6667, 0.4326], ["Si", 0.8333, 0.0, 0.4326], ["Si", 0.6667, 0.1667, 0.4326], ["Si", 0.8333, 0.5, 0.4326], ["Si", 0.0, 0.8333, 0.4326], ["Si", 0.0, 0.3333, 0.4326], ["C", 1.0, 0.5, 0.419], ["C", 0.1667, 0.8333, 0.419], ["C", 0.0, 0.0, 0.419], ["C", 0.1667, 0.3333, 0.419], ["C", 0.3333, 0.6667, 0.419], ["C", 0.3333, 0.1667, 0.419], ["C", 0.5, 0.5, 0.419], ["C", 0.6667, 0.8333, 0.419], ["C", 0.5, 1.0, 0.419], ["C", 0.6667, 0.3333, 0.419], ["C", 0.8333, 0.6667, 0.419], ["C", 0.8333, 0.1667, 0.419], ["Si", 1.0, 0.5, 0.3778], ["Si", 0.1667, 0.8333, 0.3778], ["Si", 0.0, 0.0, 0.3778], ["Si", 0.1667, 0.3333, 0.3778], ["Si", 0.3333, 0.6667, 0.3778], ["Si", 0.3333, 0.1667, 0.3778], ["Si", 0.5, 0.5, 0.3778], ["Si", 0.6667, 0.8333, 0.3778], ["Si", 0.5, 1.0, 0.3778], ["Si", 0.6667, 0.3333, 0.3778], ["Si", 0.8333, 0.6667, 0.3778], ["Si", 0.8333, 0.1667, 0.3778], ["C", 0.1667, 0.6667, 0.364], ["C", 0.3333, 0.0, 0.364], ["C", 0.1667, 0.1667, 0.364], ["C", 0.3333, 0.5, 0.364], ["C", 0.5, 0.8333, 0.364], ["C", 0.5, 0.3333, 0.364], ["C", 0.6667, 0.6667, 0.364], ["C", 0.8333, 0.0, 0.364], ["C", 0.6667, 0.1667, 0.364], ["C", 0.8333, 0.5, 0.364], ["C", 0.0, 0.8333, 0.364], ["C", 0.0, 0.3333, 0.364], ["H", 0.1667, 0.6667, 0.3407], ["H", 0.3333, 0.0, 0.3407], ["H", 0.1667, 0.1667, 0.3407], ["H", 0.3333, 0.5, 0.3407], ["H", 0.5, 0.8333, 0.3407], ["H", 0.5, 0.3333, 0.3407], ["H", 0.6667, 0.6667, 0.3407], ["H", 0.8333, 0.0, 0.3407], ["H", 0.6667, 0.1667, 0.3407], ["H", 0.8333, 0.5, 0.3407], ["H", 0.0, 0.8333, 0.3407], ["H", 0.0, 0.3333, 0.3407], ["Si", 0.9952, 0.4979, 0.0002], ["Si", 0.169, 0.8311, 0.0017], ["Si", 0.9997, 0.9966, 0.9996], ["Si", 0.169, 0.3349, 0.0007], ["Si", 0.329, 0.6645, 0.9999], ["Si", 0.329, 0.1604, 0.9994], ["Si", 0.5001, 0.4979, 0.9986], ["Si", 0.6623, 0.8307, 0.9997], ["Si", 0.5007, 0.9976, 0.9994], ["Si", 0.6593, 0.3266, 0.9984], ["Si", 0.8331, 0.6688, 0.9988], ["Si", 0.836, 0.1662, 0.0012], ["C", 0.164, 0.6633, 0.0145], ["C", 0.3347, 0.9991, 0.014], ["C", 0.165, 0.1646, 0.0133], ["C", 0.3347, 0.5004, 0.0133], ["C", 0.4964, 0.8303, 0.0134], ["C", 0.4954, 0.3287, 0.0129], ["C", 0.6651, 0.6653, 0.0136], ["C", 0.8334, 0.9976, 0.0136], ["C", 0.6674, 0.1655, 0.0133], ["C", 0.8269, 0.497, 0.0127], ["C", 0.001, 0.8325, 0.0135], ["C", 0.0011, 0.3334, 0.0141], ["Si", 0.1663, 0.666, 0.0552], ["Si", 0.334, 0.0003, 0.0549], ["Si", 0.1664, 0.1661, 0.0547], ["Si", 0.3341, 0.5004, 0.0546], ["Si", 0.4992, 0.8326, 0.0546], ["Si", 0.4994, 0.3327, 0.0543], ["Si", 0.6662, 0.6661, 0.0544], ["Si", 0.8335, 0.9993, 0.0548], ["Si", 0.6668, 0.1669, 0.0546], ["Si", 0.8315, 0.4994, 0.0542], ["Si", 0.9997, 0.8331, 0.0547], ["Si", 0.0002, 0.3335, 0.055], ["C", 0.1667, 0.5, 0.0685], ["C", 0.3333, 0.8333, 0.0685], ["C", 0.1667, 1.0, 0.0685], ["C", 0.3333, 0.3333, 0.0685], ["C", 0.5, 0.6667, 0.0685], ["C", 0.5, 0.1667, 0.0685], ["C", 0.6667, 0.5, 0.0685], ["C", 0.8333, 0.8333, 0.0685], ["C", 0.6667, 1.0, 0.0685], ["C", 0.8333, 0.3333, 0.0685], ["C", 0.0, 0.6667, 0.0685], ["C", 0.0, 0.1667, 0.0685], ["Si", 0.1667, 0.5, 0.1098], ["Si", 0.3333, 0.8333, 0.1098], ["Si", 0.1667, 1.0, 0.1098], ["Si", 0.3333, 0.3333, 0.1098], ["Si", 0.5, 0.6667, 0.1098], ["Si", 0.5, 0.1667, 0.1098], ["Si", 0.6667, 0.5, 0.1098], ["Si", 0.8333, 0.8333, 0.1098], ["Si", 0.6667, 1.0, 0.1098], ["Si", 0.8333, 0.3333, 0.1098], ["Si", 0.0, 0.6667, 0.1098], ["Si", 0.0, 0.1667, 0.1098], ["C", 0.1667, 0.6667, 0.1235], ["C", 0.3333, 0.0, 0.1235], ["C", 0.1667, 0.1667, 0.1235], ["C", 0.3333, 0.5, 0.1235], ["C", 0.5, 0.8333, 0.1235], ["C", 0.5, 0.3333, 0.1235], ["C", 0.6667, 0.6667, 0.1235], ["C", 0.8333, 0.0, 0.1235], ["C", 0.6667, 0.1667, 0.1235], ["C", 0.8333, 0.5, 0.1235], ["C", 0.0, 0.8333, 0.1235], ["C", 0.0, 0.3333, 0.1235], ["Si", 0.1667, 0.6667, 0.1646], ["Si", 0.3333, 0.0, 0.1646], ["Si", 0.1667, 0.1667, 0.1646], ["Si", 0.3333, 0.5, 0.1646], ["Si", 0.5, 0.8333, 0.1646], ["Si", 0.5, 0.3333, 0.1646], ["Si", 0.6667, 0.6667, 0.1646], ["Si", 0.8333, 0.0, 0.1646], ["Si", 0.6667, 0.1667, 0.1646], ["Si", 0.8333, 0.5, 0.1646], ["Si", 0.0, 0.8333, 0.1646], ["Si", 0.0, 0.3333, 0.1646], ["C", 1.0, 0.5, 0.1782], ["C", 0.1667, 0.8333, 0.1782], ["C", 0.0, 0.0, 0.1782], ["C", 0.1667, 0.3333, 0.1782], ["C", 0.3333, 0.6667, 0.1782], ["C", 0.3333, 0.1667, 0.1782], ["C", 0.5, 0.5, 0.1782], ["C", 0.6667, 0.8333, 0.1782], ["C", 0.5, 1.0, 0.1782], ["C", 0.6667, 0.3333, 0.1782], ["C", 0.8333, 0.6667, 0.1782], ["C", 0.8333, 0.1667, 0.1782], ["Si", 1.0, 0.5, 0.2195], ["Si", 0.1667, 0.8333, 0.2195], ["Si", 0.0, 0.0, 0.2195], ["Si", 0.1667, 0.3333, 0.2195], ["Si", 0.3333, 0.6667, 0.2195], ["Si", 0.3333, 0.1667, 0.2195], ["Si", 0.5, 0.5, 0.2195], ["Si", 0.6667, 0.8333, 0.2195], ["Si", 0.5, 1.0, 0.2195], ["Si", 0.6667, 0.3333, 0.2195], ["Si", 0.8333, 0.6667, 0.2195], ["Si", 0.8333, 0.1667, 0.2195], ["C", 0.1667, 0.6667, 0.2333], ["C", 0.3333, 0.0, 0.2333], ["C", 0.1667, 0.1667, 0.2333], ["C", 0.3333, 0.5, 0.2333], ["C", 0.5, 0.8333, 0.2333], ["C", 0.5, 0.3333, 0.2333], ["C", 0.6667, 0.6667, 0.2333], ["C", 0.8333, 0.0, 0.2333], ["C", 0.6667, 0.1667, 0.2333], ["C", 0.8333, 0.5, 0.2333], ["C", 0.0, 0.8333, 0.2333], ["C", 0.0, 0.3333, 0.2333], ["H", 0.1667, 0.6667, 0.2566], ["H", 0.3333, 0.0, 0.2566], ["H", 0.1667, 0.1667, 0.2566], ["H", 0.3333, 0.5, 0.2566], ["H", 0.5, 0.8333, 0.2566], ["H", 0.5, 0.3333, 0.2566], ["H", 0.6667, 0.6667, 0.2566], ["H", 0.8333, 0.0, 0.2566], ["H", 0.6667, 0.1667, 0.2566], ["H", 0.8333, 0.5, 0.2566], ["H", 0.0, 0.8333, 0.2566], ["H", 0.0, 0.3333, 0.2566], ["Ga", 0.5441, 0.4471, 0.8825], ["O", 0.7462, 0.5936, 0.7447], ["Ga", 0.8117, 0.8346, 0.946], ["O", 0.662, 0.8377, 0.9644], ["Ga", 0.2507, 0.7668, 0.8304], ["O", 0.1719, 0.3355, 0.9645], ["O", 0.5682, 0.0474, 0.8639], ["N", 0.5002, 0.5049, 0.635], ["O", 0.8033, 0.3033, 0.7788], ["O", 0.9664, 0.6984, 0.6943], ["O", 0.1715, 0.0452, 0.6789], ["Ga", 0.208, 0.2493, 0.8823], ["O", 0.4829, 0.2204, 0.6845], ["Ga", 0.8548, 0.3449, 0.6537], ["N", 0.2261, 0.6643, 0.7265], ["O", 0.9918, 0.5037, 0.6333], ["N", 0.6407, 0.5505, 0.6873], ["Zr", 0.7236, 0.2558, 0.8787], ["Ga", 0.438, 0.2465, 0.935], ["O", 0.9922, 0.5007, 0.9653], ["O", 0.1812, 0.8276, 0.966], ["Ga", 0.7554, 0.7751, 0.871], ["N", 0.3866, 0.035, 0.741], ["O", 0.2025, 0.0225, 0.9055], ["Ga", 0.1327, 0.9351, 0.941], ["O", 0.9037, 0.0027, 0.7741], ["Ga", 0.448, 0.2203, 0.724], ["O", 0.75, 0.1359, 0.9117], ["N", 0.4014, 0.4244, 0.8079], ["O", 0.2933, 0.8788, 0.6805], ["O", 0.6789, 0.8336, 0.6349], ["N", 0.3499, 0.1842, 0.634], ["O", 0.7624, 0.9413, 0.8546], ["N", 0.2263, 0.4338, 0.861], ["O", 0.8189, 0.8849, 0.9065], ["N", 0.7368, 0.5274, 0.8066], ["N", 0.8866, 0.4133, 0.6935], ["O", 0.2925, 0.8358, 0.7891], ["O", 0.0629, 0.3395, 0.7375], ["Ga", 0.8442, 0.0252, 0.6479], ["O", 0.2551, 0.5636, 0.7837], ["N", 0.9162, 0.7418, 0.866], ["O", 0.4796, 0.9971, 0.6347], ["Zr", 0.3595, 0.5253, 0.9344], ["Ga", 0.5911, 0.9267, 0.8392], ["O", 0.9441, 0.8437, 0.8121], ["N", 0.0458, 0.5923, 0.8165], ["N", 0.64, 0.3124, 0.9596], ["O", 0.7446, 0.8127, 0.7319], ["Ga", 0.9165, 0.6637, 0.8275], ["O", 0.3657, 0.3194, 0.742], ["O", 0.6002, 0.9807, 0.8003], ["Ga", 0.1001, 0.9214, 0.8709], ["O", 0.7423, 0.1374, 0.7337], ["N", 0.1656, 0.3282, 0.6356], ["O", 0.5209, 0.8665, 0.6911], ["O", 0.6446, 0.3259, 0.7357], ["Ga", 0.0614, 0.5968, 0.7035], ["O", 0.5129, 0.0034, 0.9642], ["Zr", 0.1189, 0.6458, 0.7699], ["Zr", 0.2694, 0.4578, 0.7315], ["O", 0.935, 0.5161, 0.7463], ["Ga", 0.8895, 0.3253, 0.7317], ["Ga", 0.1678, 0.1651, 0.6485], ["Ga", 0.6243, 0.3343, 0.8227], ["Ga", 0.2375, 0.4342, 0.818], ["N", 0.8332, 0.6806, 0.9614], ["O", 0.4679, 0.6186, 0.7462], ["O", 0.7086, 0.5101, 0.9074], ["Ga", 0.9291, 0.3678, 0.8123], ["Zr", 0.5965, 0.1042, 0.7676], ["N", 0.8197, 0.1736, 0.635], ["Ga", 0.6826, 0.5053, 0.9483], ["Zr", 0.705, 0.9551, 0.7145], ["N", 0.9997, 0.9946, 0.9604], ["N", 0.501, 0.4911, 0.9611], ["O", 0.3102, 0.6536, 0.9639], ["Zr", 0.852, 0.8018, 0.7705], ["O", 0.8568, 0.0031, 0.6862], ["O", 0.9093, 0.2362, 0.8673], ["N", 0.3771, 0.3474, 0.907], ["Ga", 0.3173, 0.4955, 0.6515], ["Ga", 0.3558, 0.0563, 0.662], ["O", 0.8456, 0.1705, 0.9649], ["O", 0.0685, 0.7353, 0.9189], ["Ga", 0.1354, 0.6384, 0.943], ["Ga", 0.4085, 0.618, 0.8658], ["Ga", 0.6679, 0.6596, 0.6521], ["O", 0.5194, 0.2301, 0.7905], ["O", 0.3155, 0.4692, 0.6908], ["Ga", 0.0631, 0.4115, 0.8841], ["O", 0.5602, 0.3082, 0.8605], ["N", 0.4168, 0.7403, 0.834], ["Ga", 0.2338, 0.9668, 0.7697], ["O", 0.8415, 0.6894, 0.634], ["N", 0.5853, 0.6071, 0.8579], ["Ga", 0.6074, 0.6184, 0.7235], ["N", 0.9963, 0.996, 0.6337], ["O", 0.3073, 0.1349, 0.9633], ["N", 0.2511, 0.8984, 0.8569], ["N", 0.3369, 0.665, 0.6357], ["Ga", 0.5863, 0.5733, 0.8166], ["O", 0.4624, 0.6672, 0.9043], ["O", 0.7631, 0.2905, 0.8342], ["O", 0.5247, 0.8924, 0.7484], ["Ga", 0.9098, 0.6206, 0.897], ["Ga", 0.3964, 0.021, 0.8815], ["Ga", 0.3657, 0.2764, 0.783], ["Ga", 0.4125, 0.8276, 0.6573], ["Ga", 0.5199, 0.3551, 0.6544], ["O", 0.0447, 0.1969, 0.9084], ["Ga", 0.0157, 0.1765, 0.9478], ["O", 0.6766, 0.3484, 0.6346], ["O", 0.0474, 0.2853, 0.8095], ["Zr", 0.0276, 0.0712, 0.8104], ["Ga", 0.7467, 0.4472, 0.7679], ["Zr", 0.0355, 0.8471, 0.6618], ["Zr", 0.4699, 0.7501, 0.7825], ["Ga", 0.6655, 0.1509, 0.9453], ["O", 0.0523, 0.8006, 0.7615], ["O", 0.5102, 0.1531, 0.91], ["O", 0.0985, 0.0909, 0.8569], ["O", 0.1627, 0.5114, 0.9175], ["Ga", 0.8587, 0.0688, 0.8891], ["O", 0.1603, 0.8407, 0.6314], ["O", 0.9152, 0.4602, 0.8851], ["N", 0.2044, 0.0981, 0.7906], ["Ga", 0.7801, 0.5133, 0.7061], ["O", 0.649, 0.7391, 0.7934], ["Ga", 0.3679, 0.8654, 0.7191]]}, "structure_after_r2scan": {"lattice_angstrom": [[9.228, 5.328, 0.0], [-9.228, 5.328, 0.0], [0.0, 0.0, 45.882]], "sites_fractional": [["Si", 0.0014, 0.5033, 0.5981], ["Si", 0.1653, 0.8366, 0.5971], ["Si", 0.0018, 0.0024, 0.5954], ["Si", 0.1648, 0.3337, 0.5983], ["Si", 0.3333, 0.6679, 0.5986], ["Si", 0.3385, 0.1708, 0.5968], ["Si", 0.4987, 0.501, 0.5969], ["Si", 0.6659, 0.8336, 0.5964], ["Si", 0.4984, 0.0025, 0.5979], ["Si", 0.67, 0.3388, 0.5978], ["Si", 0.8363, 0.6723, 0.597], ["Si", 0.832, 0.1711, 0.5984], ["C", 0.1676, 0.6701, 0.5845], ["C", 0.3334, 0.0016, 0.5836], ["C", 0.1695, 0.1696, 0.5831], ["C", 0.3321, 0.5014, 0.5838], ["C", 0.5002, 0.8362, 0.5844], ["C", 0.5036, 0.3373, 0.5835], ["C", 0.6669, 0.668, 0.5836], ["C", 0.832, 0.0026, 0.5838], ["C", 0.6654, 0.1698, 0.5844], ["C", 0.8349, 0.5044, 0.5841], ["C", 0.0001, 0.8349, 0.5826], ["C", 0.9993, 0.3354, 0.584], ["Si", 0.1668, 0.667, 0.5429], ["Si", 0.3332, 0.0001, 0.5425], ["Si", 0.1674, 0.1675, 0.5423], ["Si", 0.3326, 0.5, 0.5427], ["Si", 0.4998, 0.8338, 0.5428], ["Si", 0.5008, 0.334, 0.5424], ["Si", 0.6666, 0.6666, 0.5423], ["Si", 0.8329, 0.0009, 0.5424], ["Si", 0.6663, 0.1672, 0.5428], ["Si", 0.8335, 0.5007, 0.5427], ["Si", 0.0001, 0.8331, 0.542], ["Si", 0.9999, 0.3335, 0.5429], ["C", 0.1667, 0.5, 0.5288], ["C", 0.3333, 0.8333, 0.5288], ["C", 0.1667, 1.0, 0.5288], ["C", 0.3333, 0.3333, 0.5288], ["C", 0.5, 0.6667, 0.5288], ["C", 0.5, 0.1667, 0.5288], ["C", 0.6667, 0.5, 0.5288], ["C", 0.8333, 0.8333, 0.5288], ["C", 0.6667, 1.0, 0.5288], ["C", 0.8333, 0.3333, 0.5288], ["C", 0.0, 0.6667, 0.5288], ["C", 0.0, 0.1667, 0.5288], ["Si", 0.1667, 0.5, 0.4875], ["Si", 0.3333, 0.8333, 0.4875], ["Si", 0.1667, 1.0, 0.4875], ["Si", 0.3333, 0.3333, 0.4875], ["Si", 0.5, 0.6667, 0.4875], ["Si", 0.5, 0.1667, 0.4875], ["Si", 0.6667, 0.5, 0.4875], ["Si", 0.8333, 0.8333, 0.4875], ["Si", 0.6667, 1.0, 0.4875], ["Si", 0.8333, 0.3333, 0.4875], ["Si", 0.0, 0.6667, 0.4875], ["Si", 0.0, 0.1667, 0.4875], ["C", 0.1667, 0.6667, 0.4738], ["C", 0.3333, 0.0, 0.4738], ["C", 0.1667, 0.1667, 0.4738], ["C", 0.3333, 0.5, 0.4738], ["C", 0.5, 0.8333, 0.4738], ["C", 0.5, 0.3333, 0.4738], ["C", 0.6667, 0.6667, 0.4738], ["C", 0.8333, 0.0, 0.4738], ["C", 0.6667, 0.1667, 0.4738], ["C", 0.8333, 0.5, 0.4738], ["C", 0.0, 0.8333, 0.4738], ["C", 0.0, 0.3333, 0.4738], ["Si", 0.1667, 0.6667, 0.4326], ["Si", 0.3333, 0.0, 0.4326], ["Si", 0.1667, 0.1667, 0.4326], ["Si", 0.3333, 0.5, 0.4326], ["Si", 0.5, 0.8333, 0.4326], ["Si", 0.5, 0.3333, 0.4326], ["Si", 0.6667, 0.6667, 0.4326], ["Si", 0.8333, 0.0, 0.4326], ["Si", 0.6667, 0.1667, 0.4326], ["Si", 0.8333, 0.5, 0.4326], ["Si", 0.0, 0.8333, 0.4326], ["Si", 0.0, 0.3333, 0.4326], ["C", 1.0, 0.5, 0.419], ["C", 0.1667, 0.8333, 0.419], ["C", 0.0, 0.0, 0.419], ["C", 0.1667, 0.3333, 0.419], ["C", 0.3333, 0.6667, 0.419], ["C", 0.3333, 0.1667, 0.419], ["C", 0.5, 0.5, 0.419], ["C", 0.6667, 0.8333, 0.419], ["C", 0.5, 1.0, 0.419], ["C", 0.6667, 0.3333, 0.419], ["C", 0.8333, 0.6667, 0.419], ["C", 0.8333, 0.1667, 0.419], ["Si", 1.0, 0.5, 0.3778], ["Si", 0.1667, 0.8333, 0.3778], ["Si", 0.0, 0.0, 0.3778], ["Si", 0.1667, 0.3333, 0.3778], ["Si", 0.3333, 0.6667, 0.3778], ["Si", 0.3333, 0.1667, 0.3778], ["Si", 0.5, 0.5, 0.3778], ["Si", 0.6667, 0.8333, 0.3778], ["Si", 0.5, 1.0, 0.3778], ["Si", 0.6667, 0.3333, 0.3778], ["Si", 0.8333, 0.6667, 0.3778], ["Si", 0.8333, 0.1667, 0.3778], ["C", 0.1667, 0.6667, 0.364], ["C", 0.3333, 0.0, 0.364], ["C", 0.1667, 0.1667, 0.364], ["C", 0.3333, 0.5, 0.364], ["C", 0.5, 0.8333, 0.364], ["C", 0.5, 0.3333, 0.364], ["C", 0.6667, 0.6667, 0.364], ["C", 0.8333, 0.0, 0.364], ["C", 0.6667, 0.1667, 0.364], ["C", 0.8333, 0.5, 0.364], ["C", 0.0, 0.8333, 0.364], ["C", 0.0, 0.3333, 0.364], ["H", 0.1667, 0.6667, 0.3407], ["H", 0.3333, 0.0, 0.3407], ["H", 0.1667, 0.1667, 0.3407], ["H", 0.3333, 0.5, 0.3407], ["H", 0.5, 0.8333, 0.3407], ["H", 0.5, 0.3333, 0.3407], ["H", 0.6667, 0.6667, 0.3407], ["H", 0.8333, 0.0, 0.3407], ["H", 0.6667, 0.1667, 0.3407], ["H", 0.8333, 0.5, 0.3407], ["H", 0.0, 0.8333, 0.3407], ["H", 0.0, 0.3333, 0.3407], ["Si", 0.9963, 0.4954, 0.9999], ["Si", 0.1685, 0.8278, 0.0016], ["Si", 0.9983, 0.9944, 0.0008], ["Si", 0.1693, 0.3323, 0.0009], ["Si", 0.3293, 0.6615, 0.9994], ["Si", 0.3295, 0.1584, 0.0], ["Si", 0.5012, 0.4971, 0.9987], ["Si", 0.6634, 0.8294, 0.9996], ["Si", 0.5006, 0.9949, 0.9994], ["Si", 0.6597, 0.3234, 0.9983], ["Si", 0.8341, 0.6661, 0.999], ["Si", 0.8358, 0.1645, 0.0018], ["C", 0.1646, 0.6609, 0.0141], ["C", 0.3347, 0.9966, 0.0139], ["C", 0.1656, 0.1627, 0.0136], ["C", 0.335, 0.4984, 0.0131], ["C", 0.4964, 0.8278, 0.013], ["C", 0.4964, 0.3272, 0.0127], ["C", 0.6663, 0.6642, 0.0136], ["C", 0.8324, 0.9962, 0.014], ["C", 0.6671, 0.1632, 0.0133], ["C", 0.8277, 0.4941, 0.0124], ["C", 0.0013, 0.8303, 0.0138], ["C", 0.0017, 0.3316, 0.0141], ["Si", 0.1664, 0.6656, 0.055], ["Si", 0.334, 0.9997, 0.0549], ["Si", 0.1665, 0.1659, 0.0549], ["Si", 0.3341, 0.5002, 0.0546], ["Si", 0.499, 0.8319, 0.0545], ["Si", 0.4995, 0.3323, 0.0543], ["Si", 0.6663, 0.666, 0.0544], ["Si", 0.8332, 0.999, 0.055], ["Si", 0.6667, 0.1666, 0.0547], ["Si", 0.8315, 0.4987, 0.0541], ["Si", 0.9997, 0.8326, 0.0549], ["Si", 0.0004, 0.3334, 0.055], ["C", 0.1667, 0.5, 0.0685], ["C", 0.3333, 0.8333, 0.0685], ["C", 0.1667, 1.0, 0.0685], ["C", 0.3333, 0.3333, 0.0685], ["C", 0.5, 0.6667, 0.0685], ["C", 0.5, 0.1667, 0.0685], ["C", 0.6667, 0.5, 0.0685], ["C", 0.8333, 0.8333, 0.0685], ["C", 0.6667, 1.0, 0.0685], ["C", 0.8333, 0.3333, 0.0685], ["C", 0.0, 0.6667, 0.0685], ["C", 0.0, 0.1667, 0.0685], ["Si", 0.1667, 0.5, 0.1098], ["Si", 0.3333, 0.8333, 0.1098], ["Si", 0.1667, 1.0, 0.1098], ["Si", 0.3333, 0.3333, 0.1098], ["Si", 0.5, 0.6667, 0.1098], ["Si", 0.5, 0.1667, 0.1098], ["Si", 0.6667, 0.5, 0.1098], ["Si", 0.8333, 0.8333, 0.1098], ["Si", 0.6667, 1.0, 0.1098], ["Si", 0.8333, 0.3333, 0.1098], ["Si", 0.0, 0.6667, 0.1098], ["Si", 0.0, 0.1667, 0.1098], ["C", 0.1667, 0.6667, 0.1235], ["C", 0.3333, 0.0, 0.1235], ["C", 0.1667, 0.1667, 0.1235], ["C", 0.3333, 0.5, 0.1235], ["C", 0.5, 0.8333, 0.1235], ["C", 0.5, 0.3333, 0.1235], ["C", 0.6667, 0.6667, 0.1235], ["C", 0.8333, 0.0, 0.1235], ["C", 0.6667, 0.1667, 0.1235], ["C", 0.8333, 0.5, 0.1235], ["C", 0.0, 0.8333, 0.1235], ["C", 0.0, 0.3333, 0.1235], ["Si", 0.1667, 0.6667, 0.1646], ["Si", 0.3333, 0.0, 0.1646], ["Si", 0.1667, 0.1667, 0.1646], ["Si", 0.3333, 0.5, 0.1646], ["Si", 0.5, 0.8333, 0.1646], ["Si", 0.5, 0.3333, 0.1646], ["Si", 0.6667, 0.6667, 0.1646], ["Si", 0.8333, 0.0, 0.1646], ["Si", 0.6667, 0.1667, 0.1646], ["Si", 0.8333, 0.5, 0.1646], ["Si", 0.0, 0.8333, 0.1646], ["Si", 0.0, 0.3333, 0.1646], ["C", 1.0, 0.5, 0.1782], ["C", 0.1667, 0.8333, 0.1782], ["C", 0.0, 0.0, 0.1782], ["C", 0.1667, 0.3333, 0.1782], ["C", 0.3333, 0.6667, 0.1782], ["C", 0.3333, 0.1667, 0.1782], ["C", 0.5, 0.5, 0.1782], ["C", 0.6667, 0.8333, 0.1782], ["C", 0.5, 1.0, 0.1782], ["C", 0.6667, 0.3333, 0.1782], ["C", 0.8333, 0.6667, 0.1782], ["C", 0.8333, 0.1667, 0.1782], ["Si", 1.0, 0.5, 0.2195], ["Si", 0.1667, 0.8333, 0.2195], ["Si", 0.0, 0.0, 0.2195], ["Si", 0.1667, 0.3333, 0.2195], ["Si", 0.3333, 0.6667, 0.2195], ["Si", 0.3333, 0.1667, 0.2195], ["Si", 0.5, 0.5, 0.2195], ["Si", 0.6667, 0.8333, 0.2195], ["Si", 0.5, 1.0, 0.2195], ["Si", 0.6667, 0.3333, 0.2195], ["Si", 0.8333, 0.6667, 0.2195], ["Si", 0.8333, 0.1667, 0.2195], ["C", 0.1667, 0.6667, 0.2333], ["C", 0.3333, 0.0, 0.2333], ["C", 0.1667, 0.1667, 0.2333], ["C", 0.3333, 0.5, 0.2333], ["C", 0.5, 0.8333, 0.2333], ["C", 0.5, 0.3333, 0.2333], ["C", 0.6667, 0.6667, 0.2333], ["C", 0.8333, 0.0, 0.2333], ["C", 0.6667, 0.1667, 0.2333], ["C", 0.8333, 0.5, 0.2333], ["C", 0.0, 0.8333, 0.2333], ["C", 0.0, 0.3333, 0.2333], ["H", 0.1667, 0.6667, 0.2566], ["H", 0.3333, 0.0, 0.2566], ["H", 0.1667, 0.1667, 0.2566], ["H", 0.3333, 0.5, 0.2566], ["H", 0.5, 0.8333, 0.2566], ["H", 0.5, 0.3333, 0.2566], ["H", 0.6667, 0.6667, 0.2566], ["H", 0.8333, 0.0, 0.2566], ["H", 0.6667, 0.1667, 0.2566], ["H", 0.8333, 0.5, 0.2566], ["H", 0.0, 0.8333, 0.2566], ["H", 0.0, 0.3333, 0.2566], ["Ga", 0.5487, 0.4306, 0.8816], ["O", 0.7589, 0.5788, 0.7426], ["Ga", 0.8153, 0.8288, 0.9463], ["O", 0.6678, 0.838, 0.9642], ["Ga", 0.2627, 0.7378, 0.8304], ["O", 0.1727, 0.3286, 0.9647], ["O", 0.5901, 0.0328, 0.8622], ["N", 0.5041, 0.5036, 0.6352], ["O", 0.8193, 0.2871, 0.7778], ["O", 0.9856, 0.702, 0.6942], ["O", 0.1743, 0.045, 0.6792], ["Ga", 0.209, 0.1782, 0.891], ["O", 0.4861, 0.2168, 0.6849], ["Ga", 0.856, 0.342, 0.6534], ["N", 0.2376, 0.6553, 0.7256], ["O", 0.9923, 0.5003, 0.6334], ["N", 0.652, 0.5487, 0.6865], ["Zr", 0.7391, 0.2421, 0.8779], ["Ga", 0.4548, 0.2329, 0.9354], ["O", 0.9935, 0.4942, 0.9648], ["O", 0.1769, 0.8234, 0.9659], ["Ga", 0.7667, 0.7598, 0.8705], ["N", 0.3957, 0.0214, 0.7411], ["O", 0.1935, 0.0041, 0.9073], ["Ga", 0.144, 0.9519, 0.9456], ["O", 0.9241, 0.9915, 0.7751], ["Ga", 0.4555, 0.2066, 0.7245], ["O", 0.76, 0.1231, 0.9118], ["N", 0.4118, 0.4116, 0.8079], ["O", 0.3156, 0.8821, 0.6812], ["O", 0.6757, 0.8314, 0.6334], ["N", 0.3531, 0.1836, 0.6345], ["O", 0.7837, 0.9298, 0.8531], ["N", 0.2338, 0.4681, 0.8562], ["O", 0.8221, 0.8689, 0.9061], ["N", 0.7458, 0.5094, 0.8056], ["N", 0.8956, 0.4145, 0.6931], ["O", 0.3072, 0.8217, 0.7891], ["O", 0.0727, 0.328, 0.7335], ["Ga", 0.8414, 0.0127, 0.6474], ["O", 0.2684, 0.5515, 0.7817], ["N", 0.9216, 0.7191, 0.8656], ["O", 0.4828, 0.996, 0.6342], ["Zr", 0.36, 0.5121, 0.9339], ["Ga", 0.6175, 0.9199, 0.836], ["O", 0.9544, 0.825, 0.8123], ["N", 0.0565, 0.5761, 0.8152], ["N", 0.64, 0.3056, 0.9588], ["O", 0.7535, 0.8027, 0.7337], ["Ga", 0.9257, 0.6434, 0.827], ["O", 0.3752, 0.3065, 0.743], ["O", 0.6225, 0.9737, 0.7975], ["Ga", 0.1095, 0.8858, 0.8725], ["O", 0.7599, 0.1264, 0.7291], ["N", 0.1693, 0.3302, 0.6359], ["O", 0.5371, 0.851, 0.6894], ["O", 0.6463, 0.2951, 0.7394], ["Ga", 0.0799, 0.5951, 0.7011], ["O", 0.5129, 0.0011, 0.9642], ["Zr", 0.1331, 0.6359, 0.7688], ["Zr", 0.2808, 0.4435, 0.7312], ["O", 0.9481, 0.5044, 0.7472], ["Ga", 0.9, 0.3188, 0.7303], ["Ga", 0.1738, 0.168, 0.6483], ["Ga", 0.6393, 0.3165, 0.8222], ["Ga", 0.2497, 0.4257, 0.8171], ["N", 0.8365, 0.6755, 0.9614], ["O", 0.4795, 0.6076, 0.7459], ["O", 0.7108, 0.5021, 0.9078], ["Ga", 0.9446, 0.3521, 0.8113], ["Zr", 0.6133, 0.0977, 0.7649], ["N", 0.8218, 0.1672, 0.6364], ["Ga", 0.6832, 0.5029, 0.9483], ["Zr", 0.7173, 0.9376, 0.7127], ["N", 0.9979, 0.9928, 0.9617], ["N", 0.5047, 0.492, 0.9613], ["O", 0.3108, 0.6461, 0.963], ["Zr", 0.8687, 0.7923, 0.7708], ["O", 0.8458, 0.9221, 0.6815], ["O", 0.9253, 0.2223, 0.8676], ["N", 0.3859, 0.3277, 0.9074], ["Ga", 0.324, 0.4954, 0.6515], ["Ga", 0.3552, 0.0517, 0.662], ["O", 0.8454, 0.1686, 0.9653], ["O", 0.0761, 0.7149, 0.9164], ["Ga", 0.138, 0.6243, 0.9418], ["Ga", 0.424, 0.6159, 0.8644], ["Ga", 0.669, 0.6616, 0.6521], ["O", 0.5248, 0.2047, 0.7921], ["O", 0.3302, 0.4628, 0.6906], ["Ga", 0.0781, 0.4056, 0.8817], ["O", 0.5823, 0.3004, 0.8605], ["N", 0.4446, 0.7381, 0.8314], ["Ga", 0.2511, 0.9547, 0.7712], ["O", 0.841, 0.6922, 0.6337], ["N", 0.5946, 0.5934, 0.8576], ["Ga", 0.6181, 0.6079, 0.7234], ["N", 0.0023, 0.0045, 0.6326], ["O", 0.3102, 0.1324, 0.9632], ["N", 0.2636, 0.8683, 0.8588], ["N", 0.3399, 0.6636, 0.6359], ["Ga", 0.5971, 0.5588, 0.8163], ["O", 0.4664, 0.6512, 0.9036], ["O", 0.7791, 0.2741, 0.8332], ["O", 0.5414, 0.8843, 0.746], ["Ga", 0.9103, 0.5996, 0.8974], ["Ga", 0.4203, 0.9926, 0.8802], ["Ga", 0.379, 0.2609, 0.7841], ["Ga", 0.4261, 0.8293, 0.6566], ["Ga", 0.5247, 0.3545, 0.6552], ["O", 0.0501, 0.1736, 0.9098], ["Ga", 0.0117, 0.1725, 0.9488], ["O", 0.6794, 0.3471, 0.6347], ["O", 0.0617, 0.2673, 0.8092], ["Zr", 0.0429, 0.055, 0.8123], ["Ga", 0.7618, 0.4359, 0.7671], ["Zr", 0.0218, 0.854, 0.6629], ["Zr", 0.4874, 0.7425, 0.7811], ["Ga", 0.669, 0.1401, 0.9447], ["O", 0.0677, 0.7911, 0.7617], ["O", 0.5139, 0.1291, 0.9093], ["O", 0.1136, 0.0625, 0.8583], ["O", 0.1622, 0.4882, 0.9173], ["Ga", 0.8692, 0.0536, 0.8891], ["O", 0.1549, 0.8464, 0.633], ["O", 0.9187, 0.443, 0.8842], ["N", 0.2181, 0.083, 0.7923], ["Ga", 0.8058, 0.5305, 0.7033], ["O", 0.6619, 0.7253, 0.793], ["Ga", 0.3799, 0.8564, 0.7188]]}, "definitions": "The barrier for holes is the channel's valence edge less the insulator's, and that for electrons is the insulator's conduction edge less the channel's. By our own rule, the glass's valence edge passes over one filled level for every 20 anions, which in oxides usually puts it 0.2 to 0.7 eV under the highest, and with nitrogen can put it further. Its conduction edge passes over up to as many empty levels that are spread over fewer than ten atoms.", "run_times": ["r²SCAN and HSE06 on the channel's crystal (8 atoms): 8 s on 16 vCPUs (Intel Xeon).", "melt, quench and vibrations of the glass with PET-MAD, 6 runs (122 atoms): 2,583 to 2,715 s each on 4 vCPUs (AMD EPYC).", "r²SCAN relaxation of the glass in the DFT code, 6 runs (122 atoms): 161 to 732 s each on 16 vCPUs (AMD EPYC, Intel Xeon).", "levels of the glass in the DFT code, once with HSE06 and twice with dielectric-dependent PBE0, 6 runs (122 atoms): 351 to 738 s each on 16 vCPUs (AMD EPYC, Intel Xeon).", "melt and quench of the insulator on the channel with PET-MAD, 10 runs (298 atoms): 1,247 to 2,070 s each on 16 vCPUs (AMD EPYC, Intel Xeon).", "r²SCAN relaxation of the stack in the DFT code, 10 runs (394 atoms): 254 to 827 s each on 16 vCPUs (AMD EPYC, Intel Xeon)."]}